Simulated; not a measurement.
{"formula": "Ag6Zn2Ga", "space_group": "C2/c", "property": "electric field gradients and quadrupole couplings", "method": {"name": "r²SCAN", "program": "dft", "known_error": "In our tests on 74 crystals, 83 quadrupole couplings of various elements lay typically 10% from the measured ones, and within 25% four times in five, though small ones can be far off."}, "notes": ["The gradients are for atoms at rest. Vzz is the tensor's principal value of largest size. A coupling is the size of eQVzz/h, for the isotope's tabulated quadrupole moment Q (Stone, IAEA, INDC(NDS)-0833, 2021). A site's number counts its element's sites in the structure's order."], "caution": "Some of these results are doubtful; see the notes after them.", "structure": {"cell": {"a": 13.049, "b": 9.473, "c": 4.852, "beta": 97.24}, "sites": [["Ag", "8f", 0.0581, 0.1228, 0.0219], ["Ag", "8f", 0.111, 0.3725, 0.3144], ["Ag", "8f", 0.2236, 0.3742, 0.8549], ["Zn", "8f", 0.1685, 0.1228, 0.5832], ["Ga", "4e", 0, 0.6283, 0.25]], "relaxed_in": "r²SCAN", "starting_structure": "a calculated one from the Alexandria database"}, "values": {"sites": {"Ag1": {"Vzz_1e21_V_per_m2": -3.04, "asymmetry": 0.26}, "Ag2": {"Vzz_1e21_V_per_m2": -2.7, "asymmetry": 0.32}, "Ag3": {"Vzz_1e21_V_per_m2": -2.92, "asymmetry": 0.39}, "Zn": {"Vzz_1e21_V_per_m2": 0.88, "asymmetry": 0.28, "isotope": "67Zn", "quadrupole_coupling_size_MHz": 2.59, "highest_NQR_line_MHz": 0.765}, "Ga": {"Vzz_1e21_V_per_m2": -1.39, "asymmetry": 0.51, "Vzz_axis": "at 29° to its shortest bond (to Ag)", "isotope": "69Ga", "quadrupole_coupling_size_MHz": 5.75, "highest_NQR_line_MHz": 3.0}}}, "ground_state": {"method": "r²SCAN", "program": "dft", "energy_above_hull_meV_per_atom": 55, "magnetic_order": "none"}, "notes_on_the_results": {"notes": ["At Ga, a coarser mesh of k-points changes the gradient by 14%.", "By Löwdin's projections, Ga's p orbital along the axis of Vzz holds 0.97 electrons, and the two across it 0.89 each on average. These counts move charge from anions to cations, so they compare only between sites with like neighbours, and to about 0.03 electron. In our tests an imbalance of under 0.2 electron followed the gradient poorly.", "At Ag1, Ag2, Ag3 and Zn, a coarser mesh of k-points may change the gradient by up to a quarter, or by 0.04 × 10²¹ V/m² where it is small."]}, "run_times": {"this_property": ["r²SCAN single point with electric field gradients, 2 runs (18 atoms): 39 s (288 k-points) and 70 s (686 k-points) on 16 vCPUs (Intel Xeon).", "r²SCAN single point (18 atoms, 324 k-points): 65 s on 16 vCPUs (Intel Xeon).", "Together these used 46 vCPU-minutes."]}}